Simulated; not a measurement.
{"formula": "Cs2CdHfS4", "space_group": "Fddd", "property": "effective masses", "method": {"name": "r²SCAN+rVV10 without spin–orbit coupling or phonons, as the bare bands' conductivity masses, averaged over each edge's carriers at 300 K", "program": "The DFT code and BoltzTraP2 26.3.1", "known_error": "We have no test on bands as narrow as its holes', whose masses depend strongly on the functional, and whose real carriers often hop as small polarons, while in our tests the electrons' masses of 12 semiconductors were 8% off HSE06's."}, "notes": ["A carrier's mass is the harmonic mean over directions.", "The distance to the next band is the least at one k-point, among the states within 0.1 eV of the edge.", "The remaining notes are on the crystal's structure and ground state.", "The gap in r²SCAN+rVV10 is typically 20 to 30% too narrow, by our tests."], "structure": {"origin_choice": 2, "cell": {"a": 6.163, "b": 14.086, "c": 24.649}, "sites": [["Cs", "16g", 0.125, 0.125, 0.4462], ["Cd", "8a", 0.125, 0.125, 0.125], ["Hf", "8b", 0.125, 0.125, 0.625], ["S", "32h", 0.104, 0.2768, 0.9292]], "relaxed_in": "r²SCAN+rVV10", "starting_structure": "a calculated one from the Alexandria database"}, "values": {"electron_mass_mₑ": 0.43, "electron_masses_by_direction_mₑ": {"along a": 0.36, "along b": 0.42, "along c": 0.56}, "electron_density_of_states_mass_mₑ": 0.43, "effective_density_of_conduction_states_at_300_K_per_cm3": 7e+18, "conduction_bottom_at": "Γ", "distance_to_the_next_conduction_band_eV": 0.43, "hole_mass_mₑ": 3.5, "hole_masses_by_direction_mₑ": {"along a": 1.7, "along b": 4.7, "along c": 21}, "hole_density_of_states_mass_mₑ": 11, "effective_density_of_valence_states_at_300_K_per_cm3": 9.6e+20, "valence_top_at": "Γ", "distance_to_the_next_valence_band_eV": 0.0}, "ground_state": {"method": "r²SCAN+rVV10", "program": "dft", "energy_above_hull_meV_per_atom": 69, "magnetic_order": "none"}, "notes_on_the_results": {"notes": ["Two bands meet at the valence top, to within 5 meV."]}, "run_times": {"this_property": ["r²SCAN+rVV10 single point with band energies, 5 runs (16 atoms, 20 k-points): from 11 s (bands at 37 k-points) to 54 s (bands at 320 k-points) on 16 vCPUs (Intel Xeon), summing to 2.8 min.", "BoltzTraP2, band interpolation and Boltzmann transport (16 atoms, 8 bands, 371 irreducible k-points): 4 s on 4 vCPUs (Intel Xeon).", "Together these used 46 vCPU-minutes."]}}